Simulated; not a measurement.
{"formula": "LiLaPt2Ge2", "space_group": "P-3m1", "property": "relaxed structure and formation energy", "method": {"name": "r²SCAN", "program": "our DFT code", "known_error": "On alloys and other crystals with few anions or none in our tests, it missed measured formation enthalpies by 0.05 eV per atom and volumes by 1.5% on average. Its competing phases and elements may have used any of our builds. Put on one zero, their energies agreed within 0.13 meV per atom in nine of ten, but about one magnetic run in fifty ended in another state."}, "notes": ["A learned potential took the relaxation's first steps, and DFT finished it. No distortion of lower symmetry was looked for, except any that an order of spins or orbitals brings, so the crystal may be unstable against one.", "The values with spin–orbit coupling rest on a further run, with no atom moved. All the others leave it out. In our tests on six compounds, our DFT code and VASP differed by 0.01 eV per atom on average in the coupling's effect on the formation energy.", "The hull is built from a list of measured and predicted phases of these elements, in the same method. Most of those were relaxed by a learned potential and then loosely by DFT, which in a few left the potential's cell as it was.", "In our tests the cohesive energies of 22 transition metals missed by 0.4 eV per atom on average, and a compound carries its elements' errors in proportion.", "The states at the Fermi level are averaged over about 0.1 eV.", "Our list of phases has no other structure of this formula, so none was compared."], "structure": {"cell": {"a": 4.297, "c": 6.971}, "sites": [["Li", "1a", 0, 0, 0], ["La", "1b", 0, 0, 0.5], ["Pt", "2d", "1/3", "2/3", 0.1431], ["Ge", "2d", "1/3", "2/3", 0.7811]], "relaxed_in": "r²SCAN", "before_relaxation": {"source": "a calculated one from the Alexandria database", "space_group": "P-3m1", "cell": {"a": 4.377, "c": 6.905}, "sites": [["Li", "1a", 0, 0, 0], ["La", "1b", 0, 0, 0.5], ["Pt", "2d", "1/3", "2/3", 0.1944], ["Ge", "2d", "1/3", "2/3", 0.8085]]}}, "values": {"formation_energy_eV_per_atom": -0.952, "energy_above_hull_meV_per_atom": 5, "cohesive_energy_eV_per_atom": 5.06, "band_gap_eV": 0.0, "states_at_fermi_level_per_eV_per_atom": 0.36, "unenhanced_sommerfeld_coefficient_mJ_per_K2_per_mol_of_atoms": 0.84, "density_g_per_cm3": 10.15, "volume_Å3_per_atom": 18.58, "magnetic_order": "none", "formation_energy_with_spin_orbit_eV_per_atom": -0.932, "band_gap_with_spin_orbit_eV": 0.0, "states_at_fermi_level_with_spin_orbit_per_eV_per_atom": 0.36, "dimensions_of_bonding": 3, "is_polar": false, "nearest_neighbours_Å": {"Pt–Ge": 2.52, "Li–Pt": 2.67, "La–Ge": 3.16}, "neighbours": {"Li": "6 Pt at 2.67 Å, 6 Ge at 2.91 Å and 2 La at 3.49 Å", "La": "6 Ge at 3.16 Å, 2 Li at 3.49 Å and 6 Pt at 3.51 Å", "Pt": "4 Ge (1 at 2.52 and 3 at 2.54 Å), 3 Li at 2.67 Å, 3 Pt at 3.18 Å and 3 La at 3.51 Å", "Ge": "4 Pt (1 at 2.52 and 3 at 2.54 Å), 3 Li at 2.91 Å and 3 La at 3.16 Å"}, "shortest_distances_of_other_pairs_Å": {"Ge–Ge": 3.93}, "lowest_mixture_of_other_formulas": [{"formula": "LaPt2Ge2", "space_group": "P2_1/c", "share_of_atoms": 0.417, "formation_energy_eV_per_atom": -1.045, "structure_is_from": "the Materials Project"}, {"formula": "Li2PtGe", "space_group": "F-43m", "share_of_atoms": 0.333, "formation_energy_eV_per_atom": -0.66, "structure_is_by_analogy": true}, {"formula": "LaPtGe", "space_group": "I4_1md", "share_of_atoms": 0.25, "formation_energy_eV_per_atom": -1.206, "structure_is_from": "the Materials Project"}], "energy_above_that_mixture_meV_per_atom": 5}, "notes_on_the_results": {"notes": ["The formation energy is relative to bcc Li, double hcp La, fcc Pt and diamond Ge.", "No lower state came from starting with parallel spins."]}, "run_times": {"relaxation_and_ground_state": ["The learned potential PET-MAD, first guess at the structure, which DFT may not use (6 atoms): 13 s on 4 vCPUs (AMD EPYC).", "Our DFT code, r²SCAN single point, 5 runs (6 atoms): from 7 s (320 k-points, light settings) to 13 s (972 k-points) on 4 vCPUs (Intel Xeon), summing to 50 s.", "Our DFT code, r²SCAN relaxation (6 atoms, 450 k-points, 8 steps): 40 s on 4 vCPUs (Intel Xeon).", "Our DFT code, r²SCAN single point with band energies (6 atoms, 450 k-points, bands at 254 k-points): 20 s on 4 vCPUs (Intel Xeon).", "Our DFT code, r²SCAN single point with density of states (6 atoms, 240 k-points, 1,920-point k-mesh for the density of states): 10 s on 4 vCPUs (Intel Xeon).", "Our DFT code, r²SCAN+SOC single point with density of states (6 atoms, 240 k-points, 1,920-point k-mesh for the density of states): 11 s on 16 vCPUs (Intel Xeon).", "Together these used 12 vCPU-minutes."]}}